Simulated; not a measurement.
{"formula": "SrCaSnN", "space_group": "Cmcm", "property": "plasma frequency and Fermi velocity", "method": {"name": "r²SCAN", "program": "The DFT code and BoltzTraP2 26.3.1", "known_error": "In our tests on 28 metals, its plasma frequencies missed the measured ones by 13% in the median and were mostly too high, most of all in the magnets Fe and FeSn, at 1.7 and 2.6 times the measured."}, "notes": ["BoltzTraP2 interpolated the bands from 507 irreducible k-points. The sums over the Fermi surface are at 300 K, without spin–orbit coupling. The plasma frequency is Drude's, unscreened. All electrons are taken to have one mean free path λ, which isn't calculated. Correlations that make electrons heavier are left out."], "structure": {"cell": {"a": 3.7, "b": 21.02, "c": 4.893}, "sites": [["Sr", "4c", 0, 0.1194, 0.25], ["Ca", "4c", 0, 0.2778, 0.25], ["Sn", "4c", 0, 0.4592, 0.25], ["N", "4c", 0, 0.7022, 0.25]], "relaxed_in": "r²SCAN", "starting_structure": "a calculated one, made by putting other elements into a structure from the Materials Project or the Crystallography Open Database and relaxing it with the learned potential PET-OMat"}, "values": {"plasma_frequency_eV": 3.71, "rms_fermi_velocity_1e5_m_per_s": 9.05, "resistivity_times_mean_free_path_1e-16_ohm_m2": 36.4, "lowest_plasma_frequency_eV": 0.54, "highest_plasma_frequency_eV": 6.02, "resistivity_times_mean_free_path_along_best_axis_1e-16_ohm_m2": 14.8, "resistivity_times_mean_free_path_along_worst_axis_1e-16_ohm_m2": 719}, "ground_state": {"method": "r²SCAN", "program": "dft", "energy_above_hull_meV_per_atom": 38, "magnetic_order": "none"}, "notes_on_the_results": {"notes": ["The plasma frequency is 6.02 eV along a, 2.16 along c and 0.54 along b, with a root mean square of 3.71. On their own k-mesh, these sums have 0.15 states per eV and atom at the Fermi level.", "The resistivity times λ is 14.8 × 10⁻¹⁶ Ω m² along a, 74.2 along c and 719 along b, with a harmonic mean of 36.4."]}, "run_times": {"this_property": ["r²SCAN single point with band energies, 5 runs (8 atoms, 336 k-points): from 9 s (bands at 96 k-points) to 12 s (bands at 320 k-points) on 16 vCPUs (AMD EPYC), summing to 52 s.", "BoltzTraP2, band interpolation and Boltzmann transport, 3 runs (8 atoms, 2 bands): from 4 s (96 irreducible k-points) to 6 s (507 irreducible k-points) on 4 vCPUs (AMD EPYC), summing to 14 s.", "Together these used 15 vCPU-minutes."]}}